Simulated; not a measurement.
{"formula": "Nb2P5", "space_group": "Pnma", "property": "orbital make-up of the electronic states", "method": {"name": "r²SCAN, with Löwdin's projections of the states", "program": "our DFT code", "known_error": "In our tests on 61 crystals, our DFT code and VASP agreed within 0.05 eV on a centre and 1 point on a share nine times in ten, but another choice of orbitals often changes a share by 10 to 60% of itself, and typically moves a centre by 0.1 eV, or by 0.3 for an early metal's d and 0.7 for a metal's p."}, "notes": ["Our DFT code projects the states on free atoms' orbitals, made orthogonal by Löwdin's method, and our own script averages over energy, so counts and shares are approximate.", "A shell's centre is the mean energy of the middle 80% of its filled states, over all its element's atoms, and its marks are the means around their 10% and 90% points. Its count includes its share of the bonds, so a formally empty shell has one too.", "Energies are from the Fermi level, and states are counted down to −17 eV. A shell may have gaps between its marks, so its centre is a mean and needn't be a level. Weight in a distant band can pull a mark far out, and the centre too.", "Densities of states are of both spins, and are converged to about 5%, except beside narrow peaks and in dips. Those at the Fermi level are averaged over about 0.1 eV, so beside a steep edge they take in its tail.", "The rest of the states lies in shells that aren't named, such as most elements' outer s, or in no orbital, as between the atoms. Most metals' empty p shells aren't projected on, so their neighbours' counts and shares take in part of that weight."], "structure": {"cell": {"a": 16.745, "b": 3.383, "c": 7.916}, "sites": [["Nb", "4c", 0.0952, 0.25, 0.1647], ["Nb", "4c", 0.2736, 0.25, 0.1737], ["P", "4c", 0.022, 0.25, 0.8798], ["P", "4c", 0.0403, 0.25, 0.4626], ["P", "4c", 0.1155, 0.25, 0.6844], ["P", "4c", 0.3153, 0.25, 0.4973], ["P", "4c", 0.3149, 0.25, 0.847]], "relaxed_in": "r²SCAN", "starting_structure": "a calculated one from the Materials Project"}, "values": {"filled_shells": {"Nb 4d": {"electrons_per_atom": 4.3, "centre_eV": -3.55, "lower_mark_eV": -8.9, "upper_mark_eV": -1.3}, "P 3p": {"electrons_per_atom": 3.4, "centre_eV": -4.56, "lower_mark_eV": -9.3, "upper_mark_eV": -1.9}}, "states_at_the_fermi_level_per_eV_per_atom": 0.44, "mean_states_per_eV_per_atom_in_ranges_from_the_fermi_level": {"−1.5 to 0 eV": 0.17, "−0.3 to 0 eV": 0.31, "0 to 0.3 eV": 0.46, "0 to 1.5 eV": 0.48}, "shares_at_the_fermi_level_percent": {"Nb 4d": 57, "P 3p": 30, "the rest": 13}, "states_at_the_fermi_level_per_eV_per_atom_of_its_element": {"Nb 4d": 0.88, "P 3p": 0.18}}, "ground_state": {"method": "r²SCAN", "program": "our DFT code", "energy_above_hull_meV_per_atom": 19, "magnetic_order": "none"}, "notes_on_the_results": {"notes": ["Within 1.5 eV of the Fermi level the density of states, per eV and atom and averaged over about 0.1 eV, is highest (0.59) at +0.50 eV. Within 1.5 eV of the Fermi level it is lowest (0.063) at −0.90 eV."]}, "run_times": {"this_property": ["Our DFT code, r²SCAN single point with density of states (28 atoms, 165 k-points, 684-point k-mesh for the density of states): 63 s on 16 vCPUs (AMD EPYC)."]}}